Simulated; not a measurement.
{"formula": "Li2CuBr2Cl", "space_group": "Cmc2_1", "property": "electric field gradients and quadrupole couplings", "method": {"name": "r²SCAN", "program": "dft", "known_error": "In our tests on 74 crystals, 83 quadrupole couplings of various elements lay typically 10% from the measured ones, and within 25% four times in five, though small ones can be far off."}, "notes": ["The gradients are for atoms at rest. Vzz is the tensor's principal value of largest size. A coupling is the size of eQVzz/h, for the isotope's tabulated quadrupole moment Q (Stone, IAEA, INDC(NDS)-0833, 2021).", "The remaining notes are on the crystal's structure and ground state.", "r²SCAN binds monovalent Cu in halides too weakly against divalent Cu and the metal, by 0.3 to 0.5 eV for each Cu atom in our tests against measurement. So it makes the real CuCl, CuBr and CuI unstable, and halides with less Cu too stable.", "r²SCAN puts Cu's and Ag's filled d levels too high, so such a compound's gap is typically 1 to 2 eV too narrow, and can close."], "values": {"sites": {"Li": {"Vzz_1e21_V_per_m2": -0.027, "asymmetry": 0.12, "isotope": "7Li", "quadrupole_coupling_size_MHz": 0.026, "highest_NQR_line_MHz": 0.013}, "Cu": {"Vzz_1e21_V_per_m2": -0.79, "asymmetry": 0.37, "Vzz_axis": "towards a neighbouring Cl", "isotope": "63Cu", "quadrupole_coupling_size_MHz": 4.21, "highest_NQR_line_MHz": 2.15}, "Br": {"Vzz_1e21_V_per_m2": 8.78, "asymmetry": 0.04, "isotope": "79Br", "quadrupole_coupling_size_MHz": 65.6, "highest_NQR_line_MHz": 32.8}, "Cl": {"Vzz_1e21_V_per_m2": 4.87, "asymmetry": 0.76, "isotope": "35Cl", "quadrupole_coupling_size_MHz": 9.63, "highest_NQR_line_MHz": 5.25}}}, "structure": {"cell": {"a": 12.16, "b": 6.915, "c": 6.491}, "sites": [["Li", "8b", 0.1581, 0.1782, 0], ["Cu", "4a", 0, 0.345, 0.4737], ["Br", "8b", 0.1616, 0.1726, 0.6104], ["Cl", "4a", 0, 0.3449, 0.1172]], "relaxed_in": "r²SCAN", "starting_structure": "a calculated one from the Alexandria database"}, "ground_state": {"method": "r²SCAN", "program": "dft", "energy_above_hull_meV_per_atom": 40, "magnetic_order": "none"}, "notes_on_the_results": {"notes": ["By Löwdin's projections, Cu's d orbitals hold 9.92 electrons, and dxy + dx²−y² − (dxz + dyz)/2 − dz² is +0.01, with z along the axis of Vzz. These counts move charge from anions to cations, so they compare only between sites with like neighbours, and to about 0.03 electron. A positive imbalance makes Vzz more positive, but uneven p orbitals, which aren't counted, often outweigh it."]}, "run_times": {"this_property": ["r²SCAN single point with electric field gradients (12 atoms, 144 k-points): 26 s on 4 vCPUs (Intel Xeon).", "r²SCAN single point (12 atoms, 144 k-points): 40 s on 4 vCPUs (Intel Xeon).", "Together these used 4.4 vCPU-minutes."]}}